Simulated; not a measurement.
{"title": "A matched pair for the selective deposition of Mo: Mo(CO)₆, with no inhibitor, on Pt(111) and on SiO₂", "precursor": "Mo(CO)₆ [hexacarbonylmolybdenum]", "co-reactant": "H₂ [hydrogen]", "series": ["Selective deposition: Mo(CO)₆ [hexacarbonylmolybdenum], with no inhibitor, on two surfaces. The first is each member in turn, and the second is amorphous SiO₂ with 4.1 OH per nm²", "Selective deposition: each precursor, with no inhibitor, on two surfaces. The first is bare Pt(111), and the second is amorphous SiO₂ with 4.1 OH per nm²"], "method": "Plane-wave PAW DFT, on periodic slabs. Learned potentials quenched any glass and proposed the poses and paths, and r²SCAN+rVV10 refined the lowest, so it gives the structures, bond lengths and charges. The other functionals' energies are single points on those structures, with hybrids only where the slab has a gap. A lower pose or path may exist, and only a few sorts of first reaction were searched.", "known_errors": "Such calculations failed our test of whether they predict a measured selectivity. A kinetic rule, which we fixed beforehand, turned their energies into a call of growth on one surface, on the other, or with no selectivity. It was right for 22 of 50 published cases (44%), where always saying “no selectivity” is right for 25. Of the 25 selective cases it got 6 and had 3 backwards, and it called 9 of the other 25 selective. Where all the functionals agreed it was right for 19 of 38. On 24 further cases it got 11, as does that same guess. This tests the slabs, the energies and that rule together, and says nothing of any one energy's accuracy. The simpler comparisons of rates that are given here weren't tested themselves, and neither they nor the methods' agreement should be read as a forecast of whether or where a film grows. Each surface is one small, ideal patch, which is taken to stay as it is. A rate is that of the most reactive site that was found, however scarce, so a face with few such sites can seem as reactive as one with many. Steps, grain boundaries, dirt, later reactions, the precursor's decomposition in the gas and the growth of nuclei are left out, so a ratio of first steps' rates isn't a film's selectivity. This method's transition states missed our check against measurements: r²SCAN+rVV10 put 18 of 19, mostly of small molecules on silicon and metals, lower against the gas than experiments do, and was off by 0.38 eV on average (76% of their mean size, or 3.7 decades in a rate at 250 °C), and rev-vdW-DF2 by 0.30 eV (59%). A second check judged r²SCAN+rVV10's mean errors by pass marks that we fixed beforehand. Its measurements are mostly of small molecules, and its desorptions mostly of weakly bound ones, near 200 K. The 55 free-energy barriers to desorption from metals were 22% off, mostly too high, which passes, but is no better than guessing one value for all (rev-vdW-DF2 was 30% off, mostly too low, and misses). Without Au and Ag r²SCAN+rVV10's error is 32%, which would miss. The 31 on bare oxides and graphite were 18% off, which passes (rev-vdW-DF2 was 29% off, and misses). The 20 prefactors of desorption were 1.5 decades off, mostly too high, which only just passes, but is no better than guessing one value for all. The 16 free-energy barriers to a first reaction on metals were 26% off, mostly too low, which misses (rev-vdW-DF2 was 26% off, mostly too low, and misses). The 14 free-energy barriers to a layer's decomposition on metals were 51% off, mostly too high, which misses, and is no better than guessing one value for all (rev-vdW-DF2 was 50% off, and misses). The worst was four times too high, in a perfect layer that left its fragments no free site, and 3 more layers gave no value. The 10 chances that a precursor reacts at a collision were 4.2 decades off, too high in 8, which misses, and is no better than guessing one value for all (rev-vdW-DF2 was 4.0 decades off, too high in 8, and misses). About half of those references are our estimates from the dose that saturates a face, whereas the calculation is for its best site. The 12 chances that H₂ or CH₄ reacts at a collision with a metal were 1.6 decades off, too high in 12, which passes (rev-vdW-DF2 was 1.0 decades off, too high in 10, and passes). The 43 full layers' densities were 27% off, which misses. On metals the outcome was right for 42 of 43 molecules that react on heating, and 18 of 27 that leave whole, which misses. Another 5 of its slowest cases hadn't ended. No rate was checked for a precursor of Mo, Ru or Hf, on a native oxide, or for any precursor on a layer. The SiO₂ slab isn't in its lowest form. The values here count from the slab as it was prepared, unless they say otherwise.", "definitions": "Energies are electronic ones, in eV, with no zero-point term. A binding energy, a top and a reaction energy count from the surface and the molecule apart, and are negative where they lie lower. A reaction's top is its highest saddle, or what stands in for one, and its products may lie higher still. Its barrier is that top above the whole molecule's bound state, as it's given. No barrier was searched between that state and the gas or a path's start, so the desorption barrier is taken as the binding's size. A reaction's values are those of the site where its path was followed, and its product may lie lower at another. A table of the fastest reaction's rates takes each method's own fastest at each temperature. A star marks what is bound to the surface, and ·H a molecule or ligand that has taken up a hydrogen.", "rates": {"about": "Rates are by transition-state theory, from each named method's energies on r²SCAN+rVV10's structures, with a value for each temperature. The spread is the range of the methods' logarithms. rev-vdW-DF2 and optB88-vdW are close kin, so their agreement shows little. Gases are ideal, with their translation, rigid rotation, symmetry number and spin. Calculated vibrations are r²SCAN+rVV10's harmonic ones, of the whole molecule and of the surface's light atoms that it engages. A small imaginary one counts as real, and any under 50 cm⁻¹ is raised to that. Estimated vibrations come from a rule of ours, which turns a gas's rigid motions into soft vibrations and is fitted to calculated ones, so their prefactors are only typical ones. On 919 calculated states, most of them outside that fit, it misses the free energy's thermal part by 12% on average (about 13-fold in a rate at 280 °C), and by far more with bulky ligands, so it's shifted to match a like calculated state where there is one. Every site is taken to cover 0.2 nm², to match the calculated one, to ignore its neighbours and to trap each molecule that strikes it while it's empty. Desorption follows from that by detailed balance. “At once” marks a constant over kT/h, about 10¹³ s⁻¹, where this theory fails and no spread is given. A reaction's rate is how fast an unreacted site is converted for good, if that were its only reaction. A product can fall back until its by-product leaves, or until a further step uses it up, which is assumed to take a second. Only the time that a site spends unreacted is counted, so a rate can exceed that step's. A reaction with no barrier, whose product lies below the bound molecule, is taken straight from the gas, with no wait as that molecule, so its rate is an upper limit. An H atom that splits off an arriving molecule on a metal is assumed not to return. The rate includes the wait for a molecule, so it can't exceed the collisions, and methods that all reach that limit may still differ on the barrier. Tunnelling, other conformers and a weakly bound molecule's free gliding are left out, so the spread isn't the whole error. These are single steps on an ideal face, and not rates of growth.", "celsius": [150, 250, 350], "pressures_Pa": {"precursor": 10, "co-reactant": 100}}, "surfaces": {"Pt(111)": {"is": "bare Pt(111)", "work_function_eV": {"r²SCAN+rVV10": 5.82}}, "SiO₂": {"is": "amorphous SiO₂ with 4.1 OH per nm²", "note": "This is one patch of 1.5 nm² of one glass, whose sites differ from each other and from other patches'. It has strained small rings, and hollows about 5 Å deep.", "slab's_band_edges_from_the_vacuum_eV": {"r²SCAN+rVV10": {"highest_filled": -8.15, "lowest_empty": -1.93}, "HSE06-D3(BJ)": {"highest_filled": -9.09, "lowest_empty": -1.75}}}}, "precursor_on_the_clean_surfaces": {"Pt(111)": {"cell": "1.07 nm², 64 atoms before the gas, 3×3 k-points and 570 eV", "doubts": ["Some of these results are doubtful; see the notes after them."], "whole_molecule": {"held_by": "3 bonds between its C and the face's Pt and 3 bonds between its Mo and the face's Pt", "shortest_distances_Å": {"its C to the face's Pt": 1.94, "its Mo to the face's Pt": 2.86}, "its_most_stretched_bond": "Mo–C, by 12%", "bader_charge_of_the_bound_molecule_e": 0.1, "binding_energy_eV": {"r²SCAN+rVV10": -2.95, "rev-vdW-DF2": -2.25, "optB88-vdW": -2.15, "spread": "0.80 eV (27%)"}, "vibrations": "calculated", "desorption": {"log10_prefactor_per_second_at_250_C": 18.7, "log10_rate_constant_per_second": {"r²SCAN+rVV10": [-15.6, -9.0, -4.6], "rev-vdW-DF2": [-7.3, -2.3, 1.1], "optB88-vdW": [-6.0, -1.3, 1.9], "spread": [9.6, 7.7, 6.5]}}}, "fastest_reaction_by_r²SCAN+rVV10_at_250_C": {"equation": "Mo(CO)₆ → Mo(CO)₅* + CO*", "doubts": ["Some of these results are doubtful; see the notes after them."], "sort": "scission of its Mo–CO bond", "lengths_at_its_top_Å": {"Mo–C, parting": 2.66}, "bader_charge_of_the_gas's_atoms_at_its_end_e": 0.21, "barrier_eV": {"r²SCAN+rVV10": 0.06, "rev-vdW-DF2": 0.09, "optB88-vdW": 0.09, "spread": "0.03 eV"}, "top_eV": {"r²SCAN+rVV10": -2.89, "rev-vdW-DF2": -2.16, "optB88-vdW": -2.05, "spread": "0.84 eV (29%)"}, "reaction_energy_eV": {"r²SCAN+rVV10": -3.94, "rev-vdW-DF2": -3.18, "optB88-vdW": -3.11, "spread": "0.83 eV (21%)"}, "vibrations": "calculated", "log10_prefactor_per_second_at_250_C": 12.8, "notes_on_the_results": {"doubts": ["Its reaction energy is that of a lower form of the product, to which no way was calculated."]}}, "log10_rate_of_the_fastest_reaction_per_site_per_second": {"r²SCAN+rVV10": [4.2, 4.2, 4.1], "rev-vdW-DF2": [4.2, 4.2, 4.1], "optB88-vdW": [4.2, 4.2, 4.1], "spread": [0.0, 0.0, 0.0]}, "notes_on_the_results": {"doubts": ["The search for poses also met a reacted state (Mo(CO)₆ → MoC₄O₄* + CO* + CO*) at about -4.1 eV in r²SCAN+rVV10, below the bound molecule and every product on the surface that is given. No path to it is given, so the molecule may be held more firmly than these values and rates suggest.", "The program warned of the electronic state or energy of the bound molecule (unconfirmed nonmagnetic state)."]}}, "SiO₂": {"cell": "1.45 nm², 101 atoms before the gas, 1×1 k-points and 540 eV", "whole_molecule": {"held_by": "2 hydrogen bonds between its O and the face's H", "shortest_distances_Å": {"its O to the face's H": 1.9}, "bader_charge_of_the_bound_molecule_e": 0.0, "binding_energy_eV": {"r²SCAN+rVV10": -0.76, "rev-vdW-DF2": -0.64, "optB88-vdW": -0.95, "HSE06-D3(BJ)": -0.89, "ωB97M-V": -0.78, "spread": "0.31 eV (41%)"}, "vibrations": "calculated", "desorption": {"log10_prefactor_per_second_at_250_C": 17.6, "log10_rate_constant_per_second": {"r²SCAN+rVV10": [9.9, 11.4, 12.3], "rev-vdW-DF2": [11.3, 12.5, "at once"], "optB88-vdW": [7.5, 9.5, 10.8], "HSE06-D3(BJ)": [8.3, 10.1, 11.3], "ωB97M-V": [9.6, 11.1, 12.2], "spread": [3.8, 3.0, null]}}}, "fastest_reaction_by_r²SCAN+rVV10_at_250_C": {"equation": "Mo(CO)₆ → Mo(CO)₅* + CO", "sort": "loss of its CO to the gas", "lengths_at_its_top_Å": {"Mo–C, parting": 3.02, "Mo–O, forming": 2.88}, "barrier_eV": {"r²SCAN+rVV10": 1.13, "rev-vdW-DF2": 1.16, "optB88-vdW": 1.09, "HSE06-D3(BJ)": 1.14, "ωB97M-V": 0.99, "spread": "0.17 eV (15%)"}, "top_eV": {"r²SCAN+rVV10": 0.37, "rev-vdW-DF2": 0.52, "optB88-vdW": 0.14, "HSE06-D3(BJ)": 0.25, "ωB97M-V": 0.22, "spread": "0.38 eV (103%)"}, "reaction_energy_with_the_by_product_in_the_gas_eV": {"r²SCAN+rVV10": 0.25, "rev-vdW-DF2": 0.41, "optB88-vdW": 0.06, "HSE06-D3(BJ)": 0.16, "ωB97M-V": 0.05, "spread": "0.36 eV (144%)"}, "desorption_barrier_of_the_by_product_eV": {"r²SCAN+rVV10": 0.11, "rev-vdW-DF2": 0.09, "optB88-vdW": 0.14, "HSE06-D3(BJ)": 0.12, "ωB97M-V": 0.11, "spread": "0.05 eV (45%)"}, "vibrations": "calculated", "log10_prefactor_per_second_at_250_C": 13.3}, "log10_rate_of_the_fastest_reaction_per_site_per_second": {"r²SCAN+rVV10": [-5.7, -4.7, -4.0], "rev-vdW-DF2": [-7.4, -6.1, -5.2], "optB88-vdW": [-2.9, -2.5, -2.1], "HSE06-D3(BJ)": [-4.2, -3.5, -3.0], "ωB97M-V": [-3.8, -3.2, -2.7], "spread": [4.5, 3.6, 3.1]}}}, "co_reactant_on_the_clean_surface": {"Pt(111)": {"cell": "1.07 nm², 64 atoms before the gas, 3×3 k-points and 570 eV", "doubts": ["Some of these results are doubtful; see the notes after them."], "whole_molecule": {"held_by": "no bond or hydrogen bond, going by distances", "shortest_distances_Å": {"its H to the face's Pt": 2.55}, "bader_charge_of_the_bound_molecule_e": -0.01, "binding_energy_eV": {"r²SCAN+rVV10": -0.08, "rev-vdW-DF2": -0.05, "optB88-vdW": -0.07, "spread": "0.03 eV"}, "vibrations": "calculated", "desorption": {"log10_prefactor_per_second_at_250_C": 11.1, "log10_rate_constant_per_second": {"r²SCAN+rVV10": [11.1, 11.1, 11.1], "rev-vdW-DF2": [11.4, 11.4, 11.3], "optB88-vdW": [11.2, 11.2, 11.2], "spread": [0.3, 0.3, 0.2]}}}, "fastest_reaction_by_r²SCAN+rVV10_at_250_C": {"equation": "H₂ → H* + H* (one of its paths)", "doubts": ["Some of these results are doubtful; see the notes after them."], "sort": "a reaction in which its H–H bond parts", "bader_charge_of_the_gas's_atoms_at_its_end_e": -0.01, "reaction_energy_eV": {"r²SCAN+rVV10": -1.05, "rev-vdW-DF2": -0.78, "optB88-vdW": -0.69, "spread": "0.36 eV (34%)"}, "vibrations": "calculated", "notes_on_the_results": {"doubts": ["No barrier was found on the path to its product. By r²SCAN+rVV10 at 250 °C its H could return within a second, so its rate holds only if that H is carried off."]}}, "log10_rate_of_the_fastest_reaction_per_site_per_second": {"r²SCAN+rVV10": [6.3, 6.2, 6.2], "rev-vdW-DF2": [6.3, 6.2, 6.2], "optB88-vdW": [6.3, 6.2, 6.2], "spread": [0.0, 0.0, 0.0]}, "other_reactions": [{"equation": "H₂ → H* + H* (one of its paths)", "doubts": ["Some of these results are doubtful; see the notes after them."], "r²SCAN+rVV10": {"top_eV": -0.06, "reaction_energy_eV": -1.05}, "notes_on_the_results": {"doubts": ["Its saddle is very loose, or another motion's."]}}], "notes_on_the_results": {"doubts": ["The program warned of the electronic state or energy of the bound molecule (unconfirmed nonmagnetic state)."]}}}, "co_reactant_on_what_the_precursor_leaves_at_250_C": {"SiO₂": {"the_fragment": "It's the product of Mo(CO)₆ → Mo(CO)₅* + CO. The fragment is taken as given. By r²SCAN+rVV10 at 250 °C and 10 Pa it forms at 10^-4.7 s⁻¹ for each site. An atom that is called the face's may be the fragment's.", "cell": "1.45 nm², 112 atoms before the gas, 1×1 k-points and 540 eV", "doubts": ["Some of these results are doubtful; see the notes after them."], "whole_molecule": {"held_by": "no bond or hydrogen bond, going by distances", "shortest_distances_Å": {"its H to the face's Si": 3.43}, "bader_charge_of_the_bound_molecule_e": 0.0, "binding_energy_eV": {"r²SCAN+rVV10": -0.07, "rev-vdW-DF2": -0.12, "optB88-vdW": -0.1, "HSE06-D3(BJ)": -0.1, "ωB97M-V": -0.05, "spread": "0.07 eV"}, "vibrations": "calculated", "desorption": {"log10_prefactor_per_second_at_250_C": 11.3, "log10_rate_constant_per_second": {"r²SCAN+rVV10": [11.5, 11.5, 11.5], "rev-vdW-DF2": [10.9, 11.0, 11.0], "optB88-vdW": [11.2, 11.2, 11.2], "HSE06-D3(BJ)": [11.1, 11.2, 11.2], "ωB97M-V": [11.7, 11.7, 11.6], "spread": [0.8, 0.7, 0.6]}}}, "fastest_reaction_by_r²SCAN+rVV10_at_250_C": {"equation": "Mo(CO)₅* + H₂ → Mo(CO)₅(H₂), which leaves the face", "sort": "displacement of the whole fragment from the face", "lengths_at_its_top_Å": {"Mo–O, parting": 3.05, "Mo–H, forming": 2.65}, "barrier_eV": {"r²SCAN+rVV10": 0.42, "rev-vdW-DF2": 0.44, "optB88-vdW": 0.45, "HSE06-D3(BJ)": 0.39, "ωB97M-V": 0.41, "spread": "0.06 eV (14%)"}, "top_eV": {"r²SCAN+rVV10": 0.35, "rev-vdW-DF2": 0.31, "optB88-vdW": 0.36, "HSE06-D3(BJ)": 0.29, "ωB97M-V": 0.36, "spread": "0.07 eV (20%)"}, "reaction_energy_with_the_by_product_in_the_gas_eV": {"r²SCAN+rVV10": 0.83, "rev-vdW-DF2": 0.69, "optB88-vdW": 1.06, "HSE06-D3(BJ)": 0.88, "ωB97M-V": 0.79, "spread": "0.37 eV (45%)"}, "desorption_barrier_of_the_by_product_eV": {"r²SCAN+rVV10": 0.82, "rev-vdW-DF2": 0.72, "optB88-vdW": 0.97, "HSE06-D3(BJ)": 0.97, "ωB97M-V": 0.81, "spread": "0.25 eV (30%)"}, "vibrations": "calculated", "log10_prefactor_per_second_at_250_C": 10.7}, "log10_rate_of_the_fastest_reaction_per_site_per_second": {"r²SCAN+rVV10": [0.0, 1.2, 1.9], "rev-vdW-DF2": [0.7, 1.6, 2.2], "optB88-vdW": [-2.5, -0.1, 1.4], "HSE06-D3(BJ)": [-0.3, 1.5, 2.3], "ωB97M-V": [0.1, 1.2, 1.9], "spread": [3.2, 1.7, 0.9]}, "other_reactions": [{"equation": "Mo(CO)₅* + H₂ → Mo(CO)₄(H₂)* + CO", "doubts": ["Some of these results are doubtful; see the notes after them."], "r²SCAN+rVV10": {"top_eV": 1.08, "reaction_energy_with_the_by_product_in_the_gas_eV": 0.98}, "notes_on_the_results": {"doubts": ["Its saddle is DFT's version of a proposed path's top, and wasn't joined to the reactants and the product, so a higher one may lie on the way."]}}], "notes_on_the_results": {"doubts": ["D3's coefficients for Mo switch near these structures, by a step of about 0.08 eV for each such atom, so HSE06-D3(BJ)'s values are less sure."]}}}, "comparison": {"about": "These are calculated steps on ideal slabs, and no forecast of whether or where a film grows, even where the methods agree. A rule that we built on such steps called 22 of 50 published cases of selective deposition rightly (44%), where always saying “no selectivity” gets 25. What follows comes from the same states as the rates above. The precursor's uptake is how often an empty site gains it for at least a second. Where the bound molecule stays that long, every collision is assumed to count, less any that a calculated saddle before that state turns back. Otherwise it's the collisions times the chance of its likeliest reaction that leaves its central atom there. It has a range where a product can fall back or carry that atom off, or where the whole molecule, if it ignored its neighbours, would fill most sites but leaves within a second, as the further step that uses that state up takes a second or no time. Where r²SCAN+rVV10 has a by-product leave within that second, its calculated exit is the further step, and gives no range.", "log10_of_the_precursor's_uptake_on_Pt(111)_over_that_on_SiO₂": {"r²SCAN+rVV10": [9.9, 8.8, 8.1], "rev-vdW-DF2": [11.6, 10.3, 9.3], "optB88-vdW": [7.1, 6.6, 6.2], "spread": [4.5, 3.7, 3.1]}, "at_250_C": "By r²SCAN+rVV10, on Pt(111) the precursor binds by 2.9 eV and stays, and is assumed to be taken up at every collision, which is an upper limit, as any barrier on its way in is left out. On SiO₂ the precursor is taken up by reacting (Mo(CO)₆ → Mo(CO)₅* + CO), at about 10^-5 s⁻¹. Its calculated uptake is at least tenfold faster on Pt(111) by all 3 methods."}, "run_times": {"about": "Measured hours of all the calculations that this pair draws on, most of which other records share. A card is a GPU.", "programs": ["dft", "dft", "PET-MAD-S 1.6.0", "simple-dftd3 1.7"], "r²SCAN+rVV10": {"core_hours": 610.86}, "rev-vdW-DF2": {"core_hours": 39.87}, "optB88-vdW": {"core_hours": 45.51}, "HSE06-D3(BJ)": {"core_hours": 7.72, "card_hours": 0.04}, "ωB97M-V": {"core_hours": 40.62, "card_hours": 0.08}, "searches, and other runs": {"core_hours": 114.4, "card_hours": 0.1}}}